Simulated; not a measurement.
{"formula": "Pd6AgAu5", "space_group": "P2/m", "property": "relaxed structure and formation energy", "method": {"name": "r²SCAN", "program": "dft", "known_error": "On alloys and other crystals with few anions or none in our tests, it missed measured formation enthalpies by 0.05 eV per atom and volumes by 1.5% on average. Its competing phases and elements may have used any of our builds. Put on one zero, their energies agreed within 0.13 meV per atom in nine of ten, but about one magnetic run in fifty ended in another state."}, "notes": ["A learned potential took the relaxation's first steps, and DFT finished it. No distortion of lower symmetry was looked for, except any that an order of spins or orbitals brings, so the crystal may be unstable against one.", "The values with spin–orbit coupling rest on a further run, with no atom moved. All the others leave it out.", "The hull is built from a list of measured and predicted phases of these elements, in the same method. Most of those were relaxed by a learned potential and then loosely by DFT, which in a few left the potential's cell as it was.", "In our tests the cohesive energies of 22 transition metals missed by 0.4 eV per atom on average, and a compound carries its elements' errors in proportion.", "The states at the Fermi level are averaged over about 0.1 eV.", "A label such as Pd1 counts that element's sites, in the structure's order.", "The formation energy is relative to fcc Pd (ferromagnetic in r²SCAN, unlike the real metal; the moments lower that metal by about 10 meV per Pd atom), fcc Ag and fcc Au.", "Our list of phases has no other structure of this formula, so none was compared."], "values": {"formation_energy_eV_per_atom": -0.096, "energy_above_hull_meV_per_atom": 12, "cohesive_energy_eV_per_atom": 3.81, "band_gap_eV": 0.0, "states_at_fermi_level_per_eV_per_atom": 0.48, "unenhanced_sommerfeld_coefficient_mJ_per_K2_per_mol_of_atoms": 1.12, "density_g_per_cm3": 14.86, "volume_Å3_per_atom": 16.13, "magnetic_order": "none", "formation_energy_with_spin_orbit_eV_per_atom": -0.105, "band_gap_with_spin_orbit_eV": 0.0, "states_at_fermi_level_with_spin_orbit_per_eV_per_atom": 0.51, "dimensions_of_bonding": 3, "is_polar": false, "nearest_neighbours_Å": {"Pd–Au": 2.82, "Ag–Au": 2.83, "Au–Au": 2.83}, "neighbours": {"Pd1": "6 Au (2 at 2.82 and 4 at 2.83 Å), 2 Ag at 2.83 Å and 4 Pd at 2.84 Å [cuboctahedron]", "Pd2": "7 Au (3 at 2.83 and 4 at 2.84 Å), 1 Ag at 2.84 Å and 4 Pd at 2.84 Å [cuboctahedron]", "Ag": "4 Au (2 at 2.83 and 2 at 2.84 Å) and 8 Pd (4 at 2.83 and 4 at 2.84 Å) [cuboctahedron]", "Au1": "2 Au at 2.83 Å, 8 Pd (4 at 2.83 and 4 at 2.84 Å) and 2 Ag at 2.84 Å [cuboctahedron]", "Au2": "8 Pd (2 at 2.82, 2 at 2.83 and 4 at 2.84 Å), 1 Ag at 2.83 Å and 3 Au (2 at 2.84 and 1 at 2.86 Å) [cuboctahedron]", "Au3": "8 Pd (6 at 2.83 and 2 at 2.84 Å) and 4 Au (1 at 2.83, 2 at 2.84 and 1 at 2.86 Å) [cuboctahedron]"}, "lowest_mixture_of_other_formulas": [{"formula": "PdAu", "space_group": "I4_1/amd", "share_of_atoms": 0.667, "formation_energy_eV_per_atom": -0.111, "structure_is_from": "our own calculations"}, {"formula": "Pd2AgAu", "space_group": "Imma", "share_of_atoms": 0.333, "formation_energy_eV_per_atom": -0.104, "structure_is_by_analogy": true}], "energy_above_that_mixture_meV_per_atom": 12}, "structure": {"cell": {"a": 4.905, "b": 5.681, "c": 6.943, "beta": 90.28}, "sites": [["Pd", "2i", 0, 0.2501, 0], ["Pd", "4o", 0.3328, 0.2499, 0.6662], ["Ag", "1d", 0.5, 0, 0], ["Au", "1e", 0.5, 0.5, 0], ["Au", "2m", 0.1667, 0, 0.3319], ["Au", "2n", 0.1671, 0.5, 0.3319]], "relaxed_in": "r²SCAN", "before_relaxation": {"source": "a calculated one from the Alexandria database", "space_group": "P2/m", "cell": {"a": 4.933, "b": 5.762, "c": 7.016, "beta": 90.57}, "sites": [["Pd", "2i", 0, 0.2501, 0], ["Pd", "4o", 0.3325, 0.2498, 0.6661], ["Ag", "1d", 0.5, 0, 0], ["Au", "1e", 0.5, 0.5, 0], ["Au", "2m", 0.167, 0, 0.3319], ["Au", "2n", 0.1675, 0.5, 0.3322]]}}, "notes_on_the_results": {"notes": ["The relaxed crystal is itself among the listed phases, one from Alexandria.", "No lower state came from starting with parallel spins."]}, "run_times": {"relaxation_and_ground_state": ["The learned potential PET-MAD, first guess at the structure, which DFT may not use (12 atoms): 9 s on 4 vCPUs (Intel Xeon).", "r²SCAN single point, 2 runs (12 atoms): 18 s (160 k-points, light settings) and 23 s (48 k-points, spin-polarised) on 4 vCPUs (AMD EPYC).", "r²SCAN single point, 3 runs (12 atoms): from 10 s (160 k-points, spin-polarised, light settings) to 19 s (420 k-points) on 16 vCPUs (AMD EPYC), summing to 39 s.", "r²SCAN relaxation, 2 runs (12 atoms): 18 s (192 k-points, 7 steps) and 20 s (420 k-points, 5 steps) on 16 vCPUs (AMD EPYC).", "r²SCAN single point with band energies (12 atoms, 240 k-points, bands at 344 k-points): 26 s on 16 vCPUs (AMD EPYC).", "r²SCAN single point with density of states (12 atoms, 96 k-points, 768-point k-mesh for the density of states): 16 s on 16 vCPUs (AMD EPYC).", "r²SCAN+SOC single point with density of states (12 atoms, 96 k-points, 768-point k-mesh for the density of states): 67 s on 16 vCPUs (AMD EPYC).", "Together these used 53 vCPU-minutes."]}}